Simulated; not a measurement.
{"formula": "NiCuAs6", "space_group": "C2/m", "property": "plasma frequency and Fermi velocity", "method": {"name": "r²SCAN", "program": "The DFT code and BoltzTraP2 26.3.1", "known_error": "In our tests on 28 metals, its plasma frequencies missed the measured ones by 13% in the median and were mostly too high, most of all in the magnets Fe and FeSn, at 1.7 and 2.6 times the measured."}, "notes": ["BoltzTraP2 interpolated the bands from 4242 irreducible k-points. The sums over the Fermi surface are at 300 K, without spin–orbit coupling. The plasma frequency is Drude's, unscreened. All electrons are taken to have one mean free path λ, which isn't calculated. Correlations that make electrons heavier are left out."], "values": {"plasma_frequency_eV": 3.37, "rms_fermi_velocity_1e5_m_per_s": 4.18, "resistivity_times_mean_free_path_1e-16_ohm_m2": 19.5, "lowest_plasma_frequency_eV": 3.17, "highest_plasma_frequency_eV": 3.51, "resistivity_times_mean_free_path_along_best_axis_1e-16_ohm_m2": 17.7, "resistivity_times_mean_free_path_along_worst_axis_1e-16_ohm_m2": 21.6}, "structure": {"cell": {"a": 11.89, "b": 8.44, "c": 8.458, "beta": 134.64}, "sites": [["Ni", "4e", 0.25, 0.25, 0], ["Cu", "4f", 0.25, 0.25, 0.5], ["As", "4i", 0.1462, 0, 0.2903], ["As", "4i", 0.1475, 0, 0.9953], ["As", "8j", 0.0065, 0.3516, 0.6535], ["As", "8j", 0.1484, 0.3527, 0.1419]], "relaxed_in": "r²SCAN", "starting_structure": "a calculated one from the Alexandria database"}, "ground_state": {"method": "r²SCAN", "program": "dft", "energy_above_hull_meV_per_atom": 44, "magnetic_order": "none"}, "notes_on_the_results": {"notes": ["The plasma frequency is 3.51 eV along b, 3.41 at 8° from the normal to the bc plane and 3.17 at 8° from c, with a root mean square of 3.37. On their own k-mesh, these sums have 0.47 states per eV and atom at the Fermi level.", "The resistivity times λ is 17.7 × 10⁻¹⁶ Ω m² along b, 19.7 at 12° from the normal to the bc plane and 21.6 at 12° from c, with a harmonic mean of 19.5."]}, "run_times": {"this_property": ["r²SCAN single point with band energies, 13 runs (16 atoms, 180 k-points): from 16 s (bands at 78 k-points) to 2.5 min (bands at 702 k-points) on 16 vCPUs, summing to 12 min.", "BoltzTraP2, band interpolation and Boltzmann transport, 4 runs (16 atoms, 6 bands): from 5 s (78 irreducible k-points) to 10 s (1,403 irreducible k-points) on 4 vCPUs (Intel Xeon), summing to 25 s.", "BoltzTraP2, band interpolation and Boltzmann transport (16 atoms, 6 bands, 4,242 irreducible k-points): 93 s on 32 vCPUs (AMD EPYC).", "Together these used 4.2 vCPU-hours."]}}